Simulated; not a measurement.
{"conductor": "Rh (fcc)", "boundary": "Σ9 (11 11 -1)/(-1-11)[1-10] asymmetric tilt boundary", "disorientation_deg": 38.9, "series": ["The resistance of grain boundaries in Rh (fcc): the misorientation of the (114) twin, on other planes through [1-10]", "The resistance of the Σ9 (11 11 -1)/(-1-11)[1-10] asymmetric tilt boundary in cubic conductors"], "method": "Landauer transmission at zero bias between two semi-infinite perfect crystals, from plane-wave PAW DFT in our DFT code, in r²SCAN, PBEsol and LAK (the meta-GGA of Lebeda, Aschebrock and Kümmel), all on one structure. The junction's potential comes from a slab of 222 atoms, with about 15 Å or more of each crystal, k-points that span 38 Å or more, a Gaussian smearing of 0.1 eV and no search for lower electronic states. Each crystal's potential comes from a bulk run of its own. The plane waves fade out smoothly around 450 eV in r²SCAN, 360 eV in PBEsol and 570 eV in LAK. The conductance per area, G, is averaged over the electrons' energies at 300 K, with the atoms at rest, and is summed over 297 inequivalent k-points in r²SCAN, which the program refined. With G₁ and G₂ the perfect crystals' ballistic conductances, the specific resistance is 1/G − (1/G₁ + 1/G₂)/2, a formula that takes the arriving electrons' directions to be randomised. 1 fΩ m² is 10⁻¹⁵ Ω m². In r²SCAN, PBEsol and LAK we left out the program's second self-consistent run, at 300 K and on refined k-points.", "structure_found_by": "The clean boundary is flat, ordered and at 0 K. 2,120 trials on interatomic potentials, ranked by the learned potential PET-MAD, proposed its forms. r²SCAN relaxed the best in a periodic bicrystal, whose boundaries are about 18 Å apart, and this is the lowest that ended soundly, or the simplest that ties with it. It was then set between two perfect crystals at r²SCAN's lattice, which were held at the offset of that bicrystal's grains, and r²SCAN relaxed the 24 Å between them again, in a slab with about 7 Å or more of each.", "tests": "On 15 ordered grain boundaries in 11 conductors, 25 Å of each crystal in the slab changed the resistance by at most 0.5%. Relaxing a region about 10 Å thicker around each of those boundaries changed its resistance by at most 2%. As a second code, SIESTA with TBtrans repeated 200 of our smaller ordered boundaries in PBEsol, on the same structures and by the same formula. Of those, 95 had a guest, and 183 were drawn at random. It gave no result on 2 more. Our DFT code's whole resistance differed from SIESTA's by a median 1.3%, and by at most 20%.", "lab_check": "This method missed its lab check. As a share of what measured polycrystals show for each boundary crossed, which is itself uncertain by up to twofold, the median resistance of clean coincidence boundaries was about 90% in Al, 20% in Cu and 20% in Ni. Against less certain measurements it was about 50% in Au and 80% in Mo. Aluminium's coherent twin resisted 9 times as much as in its one measurement, in each of two programs. Earlier studies by this method missed too, as real boundaries in bulk metals resisted more than the calculated ones.", "doubts": ["Some of these results are doubtful; see the notes after them."], "results": {"r²SCAN": {"specific_resistance_fOhm_m2": 0.4, "conductance_per_fOhm_m2": 1.187, "perfect_crystal's_ballistic_conductance_per_fOhm_m2": {"lower grain": 2.31, "upper grain": 2.21}, "percent_of_channels_reflected": {"lower grain": 48.7, "upper grain": 46.3}, "percent_that_must_reflect_for_want_of_a_channel_at_the_same_wavevector_of_this_cell": {"lower grain": 6.0, "upper grain": 2.0}, "program's_estimate_of_the_k_sum's_error_in_the_conductance_percent": 1.0}, "PBEsol": {"specific_resistance_fOhm_m2": 0.408, "conductance_per_fOhm_m2": 1.172, "perfect_crystal's_ballistic_conductance_per_fOhm_m2": {"lower grain": 2.3, "upper grain": 2.2}, "percent_of_channels_reflected": {"lower grain": 48.9, "upper grain": 46.6}, "percent_that_must_reflect_for_want_of_a_channel_at_the_same_wavevector_of_this_cell": {"lower grain": 6.0, "upper grain": 2.0}, "program's_estimate_of_the_k_sum's_error_in_the_conductance_percent": 0.9}, "LAK": {"specific_resistance_fOhm_m2": 0.386, "conductance_per_fOhm_m2": 1.216, "perfect_crystal's_ballistic_conductance_per_fOhm_m2": {"lower grain": 2.34, "upper grain": 2.24}, "percent_of_channels_reflected": {"lower grain": 48.1, "upper grain": 45.7}, "percent_that_must_reflect_for_want_of_a_channel_at_the_same_wavevector_of_this_cell": {"lower grain": 6.0, "upper grain": 2.0}, "program's_estimate_of_the_k_sum's_error_in_the_conductance_percent": 0.9}}, "range_across_methods_as_percent_of_their_mean": 5.5, "resistivity_that_one_such_boundary_across_a_line_every_10_nm_would_add_uOhm_cm": {"r²SCAN": 4.0, "PBEsol": 4.08, "LAK": 3.86}, "copper_calculated_likewise": {"boundary": "Σ9 (11 11 -1)/(-1-11)[1-10] asymmetric tilt boundary", "specific_resistance_fOhm_m2": {"r²SCAN": 0.234, "PBEsol": 0.233, "LAK": 0.24}, "this_boundary's_over_that": {"r²SCAN": 1.7, "PBEsol": 1.8, "LAK": 1.6}}, "the_boundary": {"about": "In r²SCAN, for the clean boundary in the periodic bicrystal. A bond joins atoms within 3.24 Å. An atom is disturbed if its neighbours lie, as a root mean square, over a tenth of the shortest bond from their places in either grain.", "lattice_constants_A": [3.801, 3.801, 3.801], "energy_J_m2": 1.311, "excess_volume_A3_per_A2": 0.29, "repeat's_area_A2": 56.3, "the_boundary's_plane_is": "no mirror or glide plane", "disturbed_atoms_per_nm2": 35.5, "net_bonds_missing_per_nm2": 21.3, "shortest_distances_A": {"bicrystal": {"Rh–Rh": 2.34}, "bulk": {"Rh–Rh": 2.69}}}, "its_electrons": {"method": "r²SCAN", "percent_reflected_at_0.15_eV_below_the_Fermi_level_at_it_and_0.15_eV_above": [48, 48, 47], "least_and_most_Bader_charge_e": {"between_the_crystals": {"Rh": [-0.04, 0.02]}, "in_the_lower_crystal": {"Rh": 0.0}}}, "structure": {"repeat_in_the_plane_A": [[2.6874, 0.0, 0.0], [1.3437, 20.9466, 0.0]], "lower_crystal": {"fills_the_heights_below_A": 6.034, "vectors_A": [[-2.6874, 0.0, 0.0], [1.3437, -20.9466, 0.0], [0.0, 3.7928, 0.2438]], "atoms_A": [["Rh", 2.687, 19.05, 8.837]]}, "atoms_between_A": [["Rh", 2.687, 19.224, 6.152], ["Rh", 1.344, 2.061, 6.397], ["Rh", 1.344, 5.852, 6.635], ["Rh", 1.344, 9.655, 6.874], ["Rh", 1.344, 13.45, 7.137], ["Rh", 1.344, 17.242, 7.378], ["Rh", 2.687, 0.08, 7.628], ["Rh", 2.687, 3.864, 7.862], ["Rh", 2.687, 7.667, 8.091], ["Rh", 2.687, 11.469, 8.347], ["Rh", 2.687, 15.267, 8.597], ["Rh", 2.687, 19.049, 8.843], ["Rh", 1.344, 1.884, 9.092], ["Rh", 1.344, 5.68, 9.311], ["Rh", 1.344, 9.485, 9.545], ["Rh", 1.344, 13.283, 9.811], ["Rh", 1.344, 17.071, 10.07], ["Rh", 1.344, 20.845, 10.324], ["Rh", 2.687, 3.694, 10.542], ["Rh", 2.687, 7.502, 10.746], ["Rh", 2.687, 11.299, 11.024], ["Rh", 2.687, 15.09, 11.292], ["Rh", 2.687, 18.868, 11.551], ["Rh", 1.344, 1.709, 11.778], ["Rh", 1.344, 5.509, 11.976], ["Rh", 1.344, 9.323, 12.214], ["Rh", 1.344, 13.104, 12.484], ["Rh", 1.344, 16.888, 12.76], ["Rh", 1.344, 20.685, 13.026], ["Rh", 2.687, 3.538, 13.224], ["Rh", 2.687, 7.338, 13.383], ["Rh", 2.687, 11.137, 13.694], ["Rh", 2.687, 14.856, 13.966], ["Rh", 2.687, 18.694, 14.229], ["Rh", 1.344, 1.557, 14.478], ["Rh", 1.344, 5.38, 14.68], ["Rh", 1.344, 9.205, 14.883], ["Rh", 1.344, 12.858, 15.224], ["Rh", 1.344, 16.645, 15.409], ["Rh", 1.344, 20.57, 15.727], ["Rh", 2.687, 3.411, 15.838], ["Rh", 2.687, 7.278, 15.945], ["Rh", 2.687, 10.859, 16.485], ["Rh", 2.687, 14.653, 16.666], ["Rh", 2.687, 18.395, 16.868], ["Rh", 1.344, 8.892, 17.765], ["Rh", 2.687, 1.837, 17.873], ["Rh", 1.344, 12.693, 17.898], ["Rh", 1.344, 4.193, 17.957], ["Rh", 2.687, 20.565, 18.004], ["Rh", 1.344, 16.492, 18.022], ["Rh", 2.687, 6.41, 18.117], ["Rh", 1.344, 10.433, 19.941], ["Rh", 1.344, 15.008, 20.06], ["Rh", 2.687, 8.122, 20.064], ["Rh", 2.687, 17.418, 20.078], ["Rh", 2.687, 12.723, 20.106], ["Rh", 1.344, 19.711, 20.115], ["Rh", 1.344, 1.11, 20.116], ["Rh", 2.687, 3.407, 20.147], ["Rh", 1.344, 5.73, 20.206], ["Rh", 2.687, 9.65, 22.218], ["Rh", 2.687, 14.274, 22.258], ["Rh", 1.344, 16.599, 22.268], ["Rh", 1.344, 11.94, 22.278], ["Rh", 1.344, 7.321, 22.283], ["Rh", 2.687, 18.926, 22.287], ["Rh", 2.687, 0.318, 22.302], ["Rh", 1.344, 2.645, 22.325], ["Rh", 2.687, 4.956, 22.352], ["Rh", 1.344, 8.878, 24.438], ["Rh", 2.687, 15.829, 24.454], ["Rh", 2.687, 11.189, 24.472], ["Rh", 1.344, 13.508, 24.466], ["Rh", 1.344, 18.15, 24.475], ["Rh", 2.687, 6.539, 24.48], ["Rh", 2.687, 20.476, 24.485], ["Rh", 2.687, 1.857, 24.496], ["Rh", 1.344, 4.192, 24.522], ["Rh", 1.344, 10.412, 26.667], ["Rh", 2.687, 12.736, 26.665], ["Rh", 2.687, 8.093, 26.654], ["Rh", 1.344, 15.062, 26.661], ["Rh", 2.687, 17.383, 26.667], ["Rh", 1.344, 19.708, 26.675], ["Rh", 1.344, 5.76, 26.676], ["Rh", 1.344, 1.09, 26.684], ["Rh", 2.687, 3.419, 26.693], ["Rh", 2.687, 18.938, 28.868], ["Rh", 2.687, 0.319, 28.87], ["Rh", 1.344, 2.65, 28.876], ["Rh", 2.687, 4.985, 28.871], ["Rh", 1.344, 7.313, 28.861], ["Rh", 2.687, 9.636, 28.863], ["Rh", 1.344, 11.962, 28.865], ["Rh", 2.687, 14.286, 28.86], ["Rh", 1.344, 16.611, 28.86]], "upper_crystal": {"fills_the_heights_above_A": 29.969, "vectors_A": [[1.3437, -2.3274, 0.0], [1.3437, 2.3274, 0.0], [0.0, 1.5516, 2.1943]], "atoms_A": [["Rh", 1.344, -3.554, 26.678]]}}, "notes_on_the_results": {"doubts": ["In the transmission's longer slab r²SCAN leaves a force of 0.10 eV/Å on a relaxed atom."]}, "run_times": ["r²SCAN relaxation between two leads, in our DFT code (153 atoms): 28 s on one H100.", "r²SCAN transmission in our DFT code (222 atoms): 288 s on one H100.", "PBEsol transmission in our DFT code (222 atoms): 322 s on one H100.", "LAK transmission in our DFT code (222 atoms): 327 s on one H100."]}